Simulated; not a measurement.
{"film": "IrSi", "face": "IrSi(011)", "precursor": "Ir(acac)(CO)2", "co_reactants": ["SiH3CH3"], "abbreviations": {"Hacac": "acetylacetone (enol), C5H8O2", "acac": "acetylacetonate, C5H7O2"}, "about": "A calculated cycle of thermal atomic layer deposition (ALD), in growth on one face of the film itself, so it says nothing of nucleation on another material. Its values are calculated, and use a measurement only where they say so. The precursor and the process may never have been tried, and volatility wasn't calculated. * marks an adsorbed species, (g) a gas and (s) a solid. Formulas show which atoms are joined, and no multiple bonds.", "caveat": "In rev-vdW-DF2's tests of this slab with Cl, CO and an adatom, a finer k-mesh than the energies' moved an energy of adsorption by up to 0.03 eV (1.6%), and more held layers by 0.07 eV (4.1%), where the percentages are of those energies' mean size.", "series": ["Thermal ALD on IrSi(011) with SiH3CH3, in which the metal's precursor changes", "Thermal ALD on IrSi(011) from Ir(acac)(CO)2, in which the co-reactant changes", "Thermal ALD from Ir(acac)(CO)2 and SiH3CH3, in which the film or its face changes"], "conditions": "Ir(acac)(CO)2 at 10 Pa for 2 s, then SiH3CH3 at 100 Pa for 10 s, each followed by 5 s in vacuum.", "method": {"slab": "The slab was cut from the crystal at rev-vdW-DF2's lattice (a = 5.556, b = 3.295, c = 6.265 Å), and is 7.4 Å thick, with its lowest 50% of atoms held and Si outermost. In rev-vdW-DF2 it had the lowest surface energy, by only 1 to 3%, of 38 endings of 9 low-index faces that aren't polar, each in its smallest cell, at chemical potentials midway between those of the film's equilibria with its two neighbouring solids.", "dft": "Plane-wave PAW DFT in our DFT code. Each adsorbed fragment and each step was calculated alone on a slab about 11 to 14 Å wide. Learned potentials proposed poses and paths, and rev-vdW-DF2 gave the structures and the adsorbates' harmonic vibrations. r²SCAN+rVV10, optB88-vdW and RPBE are single points on those. optB88-vdW is close kin to rev-vdW-DF2, so their agreement shows little. RPBE has no dispersion, and can leave a molecule unbound on those structures, which acts as a false barrier to its landing, so its kinetics means little for bulky precursors.", "network": "The steps were listed by rule: the loss of each ligand, the scissions of small fragments, chosen transfers of H and of ligands, and the ways to volatile products. A step outside that list may be faster. A metal complex or silane that any of our cycles doses is taken only in the pose in which it lands, even where a step makes it on the face. Some have a form that is lower by 0.2 to about 2 eV, so such a step can be far too slow. A larger ligand breaks down only by the one or two routes that a rough search with the learned potential PET-MAD found easiest, and takes H in one order. That choice matters: for one Ru precursor, adding other cycles' carbon fragments cut the growth 7 to 600 times, and the precursor's own deposition thousands of times.", "rates": "Harmonic transition-state theory, on the adsorbates' own modes less a saddle's lowest, with those under 50 cm⁻¹ raised to that, and ideal gases with their full entropy. There's no tunnelling, and equivalent paths count once. Diffusion and a molecule's landing in its adsorbed state are assumed to have no barrier. An atom joins or leaves a solid, with no barrier, as a bare adatom. On a flat face a lone one usually lies well above the solid, so the last ligand may leave more easily at a real step or island. A metal atom can also do so with one of the face's O, as at a kink, and in a further run with one halogen. Either can give etching, which may or may not be real. Where DFT's layers of a compound film's own elements, or of Al or Zn, gather into islands, atoms also pass straight between those and the solids, which can speed etching as well as growth, though a step's values are a lone adatom's. Other atoms first have to leave theirs.", "simulation": "Our own mean-field rate equations, with 15 sites a nm² and nothing fitted to measurements, ran from the clean face for up to 100 cycles. Residues can go on building up for thousands, so even a growth that isn't marked as still changing may later fall, or stop. By-products never return, one with a metal, Si or B but no C or H leaves no faster than its vapour pressure in that functional allows (where it isn't also a reactant, and the calculated solids and 100 Pa of O2 can make it up; RPBE's is often many powers of ten above the others', and can give false etching), and the face keeps its structure. In a cycle, residues stay on top and block the face, and a solid that their chemical potentials favour is only noted. The precursor was also run by itself, on the steps that all its cycles on this face share, and once more with its metal's carbides, nitrides, oxides and phosphides free to grow and one atomic layer of the film within reach. Any carbon of its own can also become graphite, with no barrier, in a third such run, and in no other. In those three its own O, and its N except on a nitride, are crowded as its other fragments are. No other solid has a surface of its own, so the model can miss the growth of an oxide that ends a real window. The cycles ended sooner only where they repeated exactly, or were very slow to integrate. Any others are marked as still changing if their deposit varied by over 5% plus 0.005 atoms a nm² in the last 30, unless they swing. A swing's mean can depend on the time steps. The metal and each calculated compound of the film's two elements can grow, with no barrier to nucleation or to mixing, though a bare metal atom reaches a compound only through its pure solid, and one atomic layer of the earlier film can react in each cycle, or in the whole of a reactant's run by itself. Many windows rest on that depth. Si or B that nothing takes up stays adsorbed, so its dose limits itself by assumption. Bare foreign adatoms that are under 1e-20 a site name no solid, unless the face also holds islands of them, or bare carbon chains.", "crowding": "A fragment's binding weakens as in DFT's layers of it, or of one with the same two or more atoms other than H, and steeply beyond the densest, which a small cell can make too sharp for a large ligand. Any other, and NH3, is raised by the layer's spreading pressure times its van der Waals footprint, and if it's volatile by at most its binding. Any attraction in DFT's layers is left out, unless single atoms gather into islands. A gas with a calculated vapour pressure counts as volatile above 1e-4 Pa, a sharp switch that can itself start or stop the growth. Only this cycle's own layers lend their curves, so another cycle on this face may crowd the same fragment differently. A molecule that may lie on top of the layer takes almost no room, so one that evaporates slowly can pile up past a layer. A metal complex's saddle is raised as its reactants are, and any other by the mean of its two sides. There are no hydrogen bonds between unlike species, so NH3 and H2O are hindered too much. In 5678 of our rev-vdW-DF2 calculations of a fragment or a saddle in a layer of another, made after this rule was chosen, the mean rise was 0.52 eV, and 0.80 eV by this rule, whose mean error was 0.50 eV (77% of the rises' mean size). 40% of those layers were of O, CO, Cl or F, and 75% on pure metals. A full layer can jam, since a step's products need their whole size in it, which can give a false lack of growth. Growth can be very sensitive to those sizes: making one residue 7% smaller cut one cycle's a hundredfold, and giving fragments that differ only in H their own sizes, in place of one, moved some onsets by over 200 K, in several functionals alike. The model also assumes that H crowds only H, that bare metal atoms crowd only each other, that a co-reactant's own O, N, halogen, Si, B, Al or Zn species crowd only each other (but for O beside a halide or oxide precursor), and that all the rest crowd each other. In DFT's layers those groups do crowd each other. The assumption stands in for a real layer's defects and for reactions on top of it, so the groups' amounts can add up to more than a real face holds. One further run has a single group. Where a layer was calculated in two cells, and its lone fragment binds more strongly in the wider one than in the narrower, that gain is left out, as is any smaller repulsion."}, "checks_against_measurements": ["This model missed our pass mark against published processes (70% of each outcome right, and temperatures within 50 K, better than guessing their median and 75% in order). So did an earlier version, whose cases guided its changes. It ran at its own doses, on flat faces, and is fitted to no case, but wasn't built blind to any. Growth counted, self-limited or not, at any temperature that the paper tried, unless one foreign solid stayed favoured. The figures are rev-vdW-DF2's. Its new cases are too few for a pass. Of 6 processes that grew the metal, it grew it in 3, but all of those are just old cases with one more dose. In 6 that grew an oxide or a nitride, it grew no metal, but nothing else either. For 7 precursors, its temperatures of decomposition were a mean 219 K from the published ones (42% of the absolute temperature; +162 K with its sign), or 120 K (23%; +40 K) if their carbon can become graphite, against 85 K for guessing their median. Many of the published ones are only upper bounds, and one is disputed. On the old cases, which are no test of the changes, it grew the metal in 19 of the 24 that did (RPBE in 4, and rev-vdW-DF2 in 2 if every adsorbate crowds every other), and wrongly in 3 of the 11 that didn't. It was off by 78 K (16%; +58 K) in 18 lowest reported temperatures of growth, against 47 K for guessing, and by 267 K (50%; +255 K) in 8 of decomposition, or 126 K (24%; +37 K) with graphite, against 86 K. Temperatures outside 50 to 650 °C count as those ends, and without graphite 9 of the 15 precursors didn't decompose below 650 °C. Most of the processes that grew the metal burn the ligands of Ru, Rh or Ir, and none confirms the model's growth from a chloride, or of a silicide or an aluminide.", "Against the tabulated enthalpies of 26 whole reactions of 12 precursors (halides, carbonyls and RuO₄), for each molecule of precursor, the mean absolute error was 1.57 eV (47% of the mean size) in rev-vdW-DF2, 1.59 (47%) in r²SCAN+rVV10, 1.94 (57%) in optB88-vdW and 1.76 (52%) in RPBE. Every one was too far uphill in every method, so the methods' spread doesn't show this error. VASP repeated three of them in all but RPBE, and was a further 0.05 to 0.36 eV uphill (2% to 13% of the error). In rev-vdW-DF2, 93 differences between them of over 0.3 eV (5.1 on average) were 15% off, and 95% had the right sign. So rev-vdW-DF2 missed our pass mark (0.5 eV and 15%). For 3 that burn two precursors' ligands, the mean absolute error was 5.53 eV (8.9% of the mean size) in rev-vdW-DF2, 4.46 (7.1%) in r²SCAN+rVV10, 5.67 (9.1%) in optB88-vdW and 4.88 (7.8%) in RPBE. So rev-vdW-DF2 missed our pass mark (the same).", "Against 15 barriers of small molecules on Ru, Rh, Ir and NiAl, derived from measurements (three are those of functionals that match molecular beams, one of them RPBE), the mean absolute error was 0.41 eV (46% of the mean size) in rev-vdW-DF2, 0.50 (55%) in r²SCAN+rVV10, 0.35 (39%) in optB88-vdW and 0.16 (18%) in RPBE. On average rev-vdW-DF2 put the 7 from the gas 0.56 eV (77%) too low, the 5 splittings on the surface 0.29 eV (31%) too low and the 3 recombinations 0.28 eV (22%) too high. In rev-vdW-DF2, 29 differences between them of over 0.2 eV (0.87 on average) were 58% off, and 86% had the right sign. So rev-vdW-DF2 missed our pass mark (0.2 eV and 25%, with differences under 50% off and 85% right in sign). RPBE met it. Trends between faces are barely tested. No measured case had a halogen, a precursor or a large ligand, or was on Mo or a silicide.", "Against 9 binding energies of H, O and small molecules on Ru, Rh and Ir, derived from measurements, the mean absolute error was 0.33 eV (29% of the mean size) in rev-vdW-DF2, 0.49 (43%) in r²SCAN+rVV10, 0.33 (29%) in optB88-vdW and 0.29 (25%) in RPBE. In rev-vdW-DF2, all of them were too strong. RPBE's error is mostly that of NH₃ and two alkanes, which it binds too weakly or not at all. In rev-vdW-DF2, 7 differences between them of over 0.2 eV (0.61 on average) were 25% off, and 100% had the right sign. So rev-vdW-DF2 missed our pass mark (0.2 eV and 25%, with differences under 50% off and 85% right in sign). Trends between faces are barely tested. No measured case had a halogen, a precursor or a large ligand, or was on Mo or a compound."], "this_network": {"fragments": 65, "steps": {"with a saddle": 91, "with no saddle on their lowest proposed path": 4, "with an estimated top": 2}, "layers": 15}, "how_steps_are_given": "Each functional's list is the reaction energy and the barrier (electronic, in eV), and log10 of the rate constant per second at 200, 300 and 400 °C. All are for the bare face, and count from reactants that lie apart, so crowding changes them. A rate is the constant times each reactant's coverage, and a landing's is for one site at its dose's pressure. The bonds and the prefactor are rev-vdW-DF2's, and the prefactor goes with the electronic barrier at 300 °C. The lists of fastest steps rank only scissions, chosen transfers and desorption, and not additions or most other reverse steps, which may be faster.", "cycle": {"simulation": "rev-vdW-DF2's at 300 °C", "outcome": "self-limited growth, off the film's composition, with solid C favoured", "its last cycle's balance for each Ir atom, to two figures, without traces but with side reactions, which an endless supply of gas can make huge": "Ir(acac)(CO)2(g) + 1.7 SiH3CH3(g) → 0.33 Ir3Si5(s) + 0.96 CH3C(O)CHCCH2(g) + 0.73 C2H4(g) + 0.25 CO2(g) + 1.9 CO(g) + 3.4 H2(g) + 0.55 H2O(g)", "route": "One closed route along that cycle's net flows, for one unit of Ir3Si5. Others run beside it, so its net reaction needn't be the balance.", "net": {"reaction": "3 Ir(acac)(CO)2(g) + 5 SiH3CH3(g) → Ir3Si5(s) + 3 CH3C(O)CHCCH2(g) + C2H4(g) + 9 CO(g) + 29/2 H2(g)", "electronic energy, and free energy at 200, 300 and 400 °C with each gas at 1 bar, in eV": {"rev-vdW-DF2": [12.7, -1.88, -4.41, -6.97], "r²SCAN+rVV10": [14.13, -0.44, -2.98, -5.54], "optB88-vdW": [13.12, -1.45, -3.99, -6.55], "RPBE": [12.6, -1.98, -4.51, -7.07]}, "agreement": "The functionals agree on the sign at 300 °C, where they differ by up to 1.53 eV, or 39% of its mean size.", "by_other_methods": {"about": "Enthalpy at 298 K, partly from measurement. The gases and the solid's free atoms are in each method, in Gaussians, with rev-vdW-DF2's vibrations. The atoms condense by their elements' measured enthalpies of sublimation (CRC Handbook, 2000), and a compound forms from its elements in rev-vdW-DF2. It has no spin–orbit coupling, whose lowering of a heavy atom would put deposition further downhill. No rate or simulation uses it. Against the tabulated enthalpies of 12 reductions of gaseous halides and oxides by H₂, the mean absolute error was 0.46 eV (20% of the mean size) in ωB97M-V, 0.55 (23%) in ωB97M(2) and 0.35 (15%) in CCSD(T). So ωB97M-V missed our pass mark (0.5 eV and 15%). On the 26 reactions by which the slabs' methods were checked, the mean absolute error was 0.72 eV (21% of the mean size) in ωB97M-V, 0.85 (25%) in ωB97M(2) and 0.32 (9.4%) in CCSD(T). On the 3 that burn ligands, the mean absolute error was 1.68 eV (2.7% of the mean size) in ωB97M-V, 1.68 (2.7%) in ωB97M(2) and 0.32 (2.1%) in CCSD(T) (on the 1 that gave a value). No scored case had Rh or Ir.", "enthalpy_at_25_°C_eV": {"CCSD(T)": 8.72, "ωB97M-V": 8.97, "ωB97M(2)": 11.08}}}, "doses": [{"dose": "Ir(acac)(CO)2", "sum": "3 Ir(acac)(CO)2(g) + 3 CH3* + 5 Si* → Ir3Si5(s) + 3 CH3C(O)CHCCH2(g) + 9 CO(g) + 6 H2(g)", "steps": [{"step": "Ir(acac)(CO)2(g) → Ir(acac)(CO)2*", "times": "3", "rev-vdW-DF2": [-2.76, 0.0, 3.6, 3.6, 3.6], "r²SCAN+rVV10": [-3.34, 0.0, 3.6, 3.6, 3.6], "optB88-vdW": [-2.64, 0.0, 3.6, 3.6, 3.6], "RPBE": [-0.68, 0.0, 3.6, 3.4, 2.6]}, {"step": "Ir(acac)(CO)2* → Ir(CO)2* + acac*", "times": "3", "rev-vdW-DF2": [-1.32, 0.16, 12.2, 12.5, 12.7], "r²SCAN+rVV10": [-1.43, 0.26, 11.1, 11.6, 12.0], "optB88-vdW": [-1.2, 0.08, 13.0, 13.1, 13.1], "RPBE": [-1.1, 0.0, 13.0, 13.1, 13.1], "bonds_at_the_saddle": "Ir–O 2.60 Å", "log10_prefactor": 13.9}, {"step": "acac* → CH3C(O)CHC(CH2)O* + H*", "times": "3", "rev-vdW-DF2": [-0.31, 0.46, 10.2, 10.8, 11.3], "r²SCAN+rVV10": [-0.55, 0.5, 9.7, 10.5, 11.0], "optB88-vdW": [-0.17, 0.34, 11.4, 11.9, 12.2], "RPBE": [-0.15, 0.2, 12.9, 13.1, 13.1], "bonds_at_the_saddle": "C–H 1.42 Å", "log10_prefactor": 14.9}, {"step": "CH3C(O)CHC(CH2)O* → CH3C(O)CHCCH2* + O*", "times": "3", "rev-vdW-DF2": [1.0, 1.42, -0.4, 2.2, 4.0], "r²SCAN+rVV10": [1.21, 1.6, -2.3, 0.6, 2.7], "optB88-vdW": [0.82, 1.22, 1.7, 4.0, 5.5], "RPBE": [0.71, 1.16, 2.4, 4.5, 6.0], "bonds_at_the_saddle": "C–O 2.47 Å", "log10_prefactor": 14.7}, {"step": "CH3C(O)CHCCH2* → CH3C(O)CHCCH2(g)", "times": "3", "rev-vdW-DF2": [2.94, 2.94, -10.4, -5.1, -1.4], "r²SCAN+rVV10": [3.31, 3.31, -14.4, -8.4, -4.2], "optB88-vdW": [2.85, 2.85, -9.5, -4.4, -0.8], "RPBE": [1.54, 1.54, 4.4, 7.2, 9.1], "log10_prefactor": 20.7}, {"step": "Ir(CO)2* → Ir(CO)* + CO*", "times": "3", "rev-vdW-DF2": [0.51, 1.22, -0.7, 1.5, 3.1], "r²SCAN+rVV10": [0.63, 1.43, -2.9, -0.3, 1.6], "optB88-vdW": [0.49, 1.14, 0.1, 2.2, 3.7], "RPBE": [0.55, 1.2, -0.5, 1.7, 3.2], "bonds_at_the_saddle": "Ir–C 3.02 Å", "log10_prefactor": 12.3}, {"step": "Ir(CO)* → Ir* + CO*", "times": "3", "rev-vdW-DF2": [0.98, 1.49, -3.3, -0.5, 1.4], "r²SCAN+rVV10": [1.12, 1.62, -4.6, -1.7, 0.4], "optB88-vdW": [0.94, 1.48, -3.2, -0.4, 1.5], "RPBE": [1.11, 1.63, -4.8, -1.8, 0.3], "bonds_at_the_saddle": "Ir–C 2.64 Å", "log10_prefactor": 12.5}, {"step": "CH3* → CH2* + H*", "times": "3", "rev-vdW-DF2": [0.6, 1.09, 1.6, 3.5, 4.8], "r²SCAN+rVV10": [0.44, 1.09, 1.6, 3.4, 4.7], "optB88-vdW": [0.77, 1.16, 0.9, 2.9, 4.2], "RPBE": [0.86, 1.27, -0.3, 1.9, 3.5], "bonds_at_the_saddle": "C–H 1.63 Å", "log10_prefactor": 13.0}, {"step": "CH2* → CH* + H*", "times": "3", "rev-vdW-DF2": [0.76, 1.2, 1.6, 3.6, 5.0], "r²SCAN+rVV10": [0.79, 1.27, 0.8, 3.0, 4.5], "optB88-vdW": [0.79, 1.28, 0.7, 2.9, 4.5], "RPBE": [0.85, 1.28, 0.8, 2.9, 4.5], "bonds_at_the_saddle": "C–H 1.63 Å", "log10_prefactor": 14.2}, {"step": "CH* + O* → HCO*", "times": "3", "rev-vdW-DF2": [-1.03, 0.23, 10.5, 11.0, 11.3], "r²SCAN+rVV10": [-1.06, 0.4, 8.7, 9.5, 10.0], "optB88-vdW": [-0.99, 0.16, 11.3, 11.6, 11.8], "RPBE": [-1.14, 0.09, 12.1, 12.2, 12.4], "bonds_at_the_saddle": "C–O 2.22 Å", "log10_prefactor": 13.0}, {"step": "HCO* → CO* + H*", "times": "3", "rev-vdW-DF2": [-0.1, 0.98, 4.3, 6.0, 7.2], "r²SCAN+rVV10": [-0.1, 1.13, 2.8, 4.7, 6.1], "optB88-vdW": [-0.07, 0.97, 4.5, 6.1, 7.3], "RPBE": [-0.16, 0.89, 5.3, 6.8, 7.9], "bonds_at_the_saddle": "C–H 1.30 Å", "log10_prefactor": 14.6}, {"step": "CO* → CO(g)", "times": "9", "rev-vdW-DF2": [1.51, 1.51, 0.9, 3.5, 5.4], "r²SCAN+rVV10": [1.62, 1.62, -0.3, 2.5, 4.5], "optB88-vdW": [1.44, 1.44, 1.6, 4.1, 5.9], "RPBE": [1.07, 1.07, 5.5, 7.3, 8.6], "log10_prefactor": 16.8}, {"step": "2 H* → H2*", "times": "6", "rev-vdW-DF2": [0.66, 1.09, 2.3, 4.3, 5.7], "r²SCAN+rVV10": [0.99, 1.39, -0.9, 1.6, 3.5], "optB88-vdW": [0.51, 0.93, 3.9, 5.7, 6.9], "RPBE": [0.48, 1.01, 3.1, 5.0, 6.3], "bonds_at_the_saddle": "H–H 0.79 Å", "log10_prefactor": 13.9}, {"step": "H2* → H2(g)", "times": "6", "rev-vdW-DF2": [0.06, 0.06, 11.8, 11.7, 11.6], "r²SCAN+rVV10": [0.07, 0.07, 11.6, 11.6, 11.5], "optB88-vdW": [0.07, 0.07, 11.7, 11.6, 11.6], "RPBE": [-0.02, 0.0, 12.6, 12.4, 12.2], "log10_prefactor": 12.2}, {"step": "Ir* → Ir(s)", "times": "3", "reaction_energy_eV": {"rev-vdW-DF2": -1.2, "r²SCAN+rVV10": -1.33, "optB88-vdW": -1.1, "RPBE": -1.08}}, {"step": "3/5 Ir(s) + Si* → 1/5 Ir3Si5(s)", "times": "5", "reaction_energy_eV": {"rev-vdW-DF2": -0.43, "r²SCAN+rVV10": -0.56, "optB88-vdW": -0.44, "RPBE": -0.45}}]}, {"dose": "SiH3CH3", "sum": "5 SiH3CH3(g) → C2H4(g) + 17/2 H2(g) + 3 CH3* + 5 Si*", "steps": [{"step": "SiH3CH3(g) → SiH3CH3*", "times": "5", "rev-vdW-DF2": [-0.39, 0.0, 5.1, 5.0, 5.0], "r²SCAN+rVV10": [-0.49, 0.0, 5.1, 5.0, 5.0], "optB88-vdW": [-0.41, 0.0, 5.1, 5.0, 5.0], "RPBE": [0.14, 0.14, 0.9, 1.4, 1.8]}, {"step": "SiH3CH3* → SiH2CH3* + H*", "times": "5", "rev-vdW-DF2": [-1.56, 0.04, 12.0, 12.0, 12.1], "r²SCAN+rVV10": [-1.88, 0.07, 11.7, 11.8, 11.9], "optB88-vdW": [-1.32, 0.04, 12.0, 12.1, 12.1], "RPBE": [-1.27, 0.1, 11.3, 11.5, 11.6], "bonds_at_the_saddle": "Si–H 1.52 Å", "log10_prefactor": 12.4}, {"step": "SiH2CH3* → SiHCH3* + H*", "times": "5", "note": "Its lowest proposed path had no saddle. Any further barrier is the height of a pose on that path over the lowest one.", "rev-vdW-DF2": [-0.27, 0.28, 10.3, 10.9, 11.3], "r²SCAN+rVV10": [-0.36, 0.3, 10.1, 10.7, 11.2], "optB88-vdW": [-0.23, 0.25, 10.7, 11.2, 11.6], "RPBE": [-0.21, 0.27, 10.5, 11.1, 11.5], "log10_prefactor": 13.4}, {"step": "SiHCH3* → SiCH3* + H*", "times": "5", "rev-vdW-DF2": [0.0, 0.45, 8.2, 8.9, 9.5], "r²SCAN+rVV10": [-0.06, 0.53, 7.3, 8.2, 8.9], "optB88-vdW": [0.1, 0.52, 7.4, 8.3, 9.0], "RPBE": [-0.11, 0.38, 8.9, 9.5, 10.0], "bonds_at_the_saddle": "Si–H 1.73 Å", "log10_prefactor": 12.9}, {"step": "SiCH3* → CH3* + Si*", "times": "5", "rev-vdW-DF2": [-0.09, 1.19, 0.1, 2.2, 3.8], "r²SCAN+rVV10": [-0.09, 1.31, -1.1, 1.2, 2.9], "optB88-vdW": [-0.09, 1.18, 0.2, 2.3, 3.8], "RPBE": [-0.01, 1.38, -1.9, 0.6, 2.3], "bonds_at_the_saddle": "C–Si 2.09 Å", "log10_prefactor": 12.7}, {"step": "CH3* → CH2* + H*", "times": "2", "values": "as above"}, {"step": "CH2* → CH* + H*", "values": "as above"}, {"step": "CH2* + CH* → CH2CH*", "rev-vdW-DF2": [-0.85, 0.66, 5.9, 7.1, 8.0], "r²SCAN+rVV10": [-0.84, 0.77, 4.8, 6.2, 7.2], "optB88-vdW": [-0.9, 0.6, 6.5, 7.6, 8.4], "RPBE": [-1.01, 0.62, 6.3, 7.5, 8.3], "bonds_at_the_saddle": "C–C 1.99 Å", "log10_prefactor": 13.0}, {"step": "CH2CH* + H* → C2H4*", "rev-vdW-DF2": [-0.15, 0.56, 7.1, 8.2, 8.9], "r²SCAN+rVV10": [0.01, 0.8, 4.6, 6.1, 7.1], "optB88-vdW": [-0.28, 0.49, 7.9, 8.8, 9.4], "RPBE": [-0.21, 0.56, 7.1, 8.2, 8.9], "bonds_at_the_saddle": "C–H 1.67 Å", "log10_prefactor": 13.1}, {"step": "C2H4* → C2H4(g)", "rev-vdW-DF2": [1.16, 1.16, 5.3, 7.4, 8.8], "r²SCAN+rVV10": [1.43, 1.43, 2.4, 5.0, 6.7], "optB88-vdW": [1.08, 1.08, 6.2, 8.1, 9.4], "RPBE": [0.47, 0.47, 12.7, 13.1, 13.1], "log10_prefactor": 17.6}, {"step": "2 H* → H2*", "times": "17/2", "values": "as above"}, {"step": "H2* → H2(g)", "times": "17/2", "values": "as above"}]}]}, "competing_reactions": {"fastest_steps_of_each_reactant_and_ligand": {"Ir(acac)(CO)2*": [{"step": "Ir(acac)(CO)2* → Ir(CO)2* + acac*", "values": "as above"}, {"step": "Ir(acac)(CO)2* → Ir(CH3C(O)CHC(CH2)O)(CO)2* + H*", "rev-vdW-DF2": [-0.28, 0.45, 8.5, 9.1, 9.5], "r²SCAN+rVV10": [-0.5, 0.35, 9.6, 10.0, 10.2], "optB88-vdW": [-0.24, 0.45, 8.5, 9.0, 9.5], "RPBE": [-0.41, 0.62, 6.7, 7.5, 8.2], "bonds_at_the_saddle": "C–H 1.53 Å", "log10_prefactor": 13.0}, {"step": "Ir(acac)(CO)2* → Ir(acac)(CO)* + CO*", "rev-vdW-DF2": [-0.99, 0.46, 8.2, 9.1, 9.7], "r²SCAN+rVV10": [-1.09, 0.63, 6.5, 7.6, 8.5], "optB88-vdW": [-0.87, 0.34, 9.6, 10.2, 10.7], "RPBE": [-0.73, 0.1, 12.1, 12.3, 12.4], "bonds_at_the_saddle": "Ir–C 2.07 Å", "log10_prefactor": 13.2}, {"step": "Ir(acac)(CO)2* → Ir(acac)(CO)2(g)", "rev-vdW-DF2": [2.76, 2.76, -10.1, -5.1, -1.5], "r²SCAN+rVV10": [3.34, 3.34, -16.3, -10.2, -5.9], "optB88-vdW": [2.64, 2.64, -8.8, -4.0, -0.6], "RPBE": [0.68, 0.68, 12.1, 13.1, 13.1], "log10_prefactor": 19.2}], "SiH3CH3*": [{"step": "SiH3CH3* → SiH3CH3(g)", "rev-vdW-DF2": [0.39, 0.39, 11.5, 12.1, 12.4], "r²SCAN+rVV10": [0.49, 0.49, 10.4, 11.2, 11.7], "optB88-vdW": [0.41, 0.41, 11.3, 11.9, 12.3], "RPBE": [-0.14, 0.0, 13.0, 13.1, 13.1], "log10_prefactor": 15.5}, {"step": "SiH3CH3* → SiH2CH3* + H*", "values": "as above"}, {"step": "SiH3CH3* → SiH3* + CH3*", "note": "In DFT further bonds parted beyond its top.", "rev-vdW-DF2": [-1.53, 1.51, -3.6, -0.8, 1.1], "r²SCAN+rVV10": [-1.81, 1.5, -3.5, -0.7, 1.2], "optB88-vdW": [-1.36, 1.61, -4.6, -1.7, 0.4], "RPBE": [-1.3, 1.75, -6.1, -2.9, -0.7], "bonds_at_the_saddle": "C–Si 2.38 Å", "log10_prefactor": 12.5}], "acac*": [{"step": "acac* → CH3C(O)CHC(CH2)O* + H*", "values": "as above"}], "CO*": [{"step": "CO* → CO(g)", "values": "as above"}, {"step": "CO* → C* + O*", "rev-vdW-DF2": [1.82, 2.46, -13.0, -8.5, -5.4], "r²SCAN+rVV10": [1.65, 2.65, -15.1, -10.2, -6.8], "optB88-vdW": [1.86, 2.35, -11.9, -7.6, -4.6], "RPBE": [1.94, 2.48, -13.2, -8.7, -5.5], "bonds_at_the_saddle": "C–O 2.24 Å", "log10_prefactor": 13.1}]}, "the_precursor_alone": {"about": "One dose and purge of the precursor on the clean face at 400 °C, in rev-vdW-DF2's simulation.", "gases_given_off_less_taken_up_per_nm2": {"CO(g)": 65, "Ir(acac)(CO)2(g)": -35, "CH3C(O)CHCCH2(g)": 34, "H2O(g)": 17, "CO2(g)": 4.4, "H2(g)": 0.11, "CH3CCH(g)": 0.086}, "left_on_each_nm2": {"O*": 13, "SiOC(CH3)(CHC(CH3)(O))*": 0.45}, "one_of_its_routes": "Ir(acac)(CO)2(g) → Ir(s) + CH3C(O)CHCCH2(g) + 2 CO(g) + 1/2 H2O(g) + 1/2 O*", "steps": [{"step": "Ir(acac)(CO)2(g) → Ir(acac)(CO)2*", "values": "as above"}, {"step": "Ir(acac)(CO)2* → Ir(CO)2* + acac*", "values": "as above"}, {"step": "acac* → CH3C(O)CHC(CH2)O* + H*", "values": "as above"}, {"step": "CH3C(O)CHC(CH2)O* → CH3C(O)CHCCH2* + O*", "values": "as above"}, {"step": "CH3C(O)CHCCH2* → CH3C(O)CHCCH2(g)", "values": "as above"}, {"step": "Ir(CO)2* → Ir(CO)* + CO*", "values": "as above"}, {"step": "Ir(CO)* → Ir* + CO*", "values": "as above"}, {"step": "CO* → CO(g)", "times": "2", "values": "as above"}, {"step": "H* + O* → OH*", "times": "1/2", "rev-vdW-DF2": [-1.06, 0.36, 9.6, 10.2, 10.6], "r²SCAN+rVV10": [-1.05, 0.49, 8.3, 9.1, 9.7], "optB88-vdW": [-1.09, 0.38, 9.5, 10.1, 10.5], "RPBE": [-1.2, 0.29, 10.4, 10.9, 11.2], "bonds_at_the_saddle": "O–H 1.57 Å", "log10_prefactor": 13.4}, {"step": "OH* + H* → H2O*", "times": "1/2", "rev-vdW-DF2": [0.89, 1.1, 1.2, 3.2, 4.6], "r²SCAN+rVV10": [1.04, 1.25, -0.4, 1.9, 3.5], "optB88-vdW": [0.91, 1.16, 0.6, 2.6, 4.1], "RPBE": [0.87, 1.15, 0.7, 2.7, 4.2], "bonds_at_the_saddle": "O–H 1.22 Å", "log10_prefactor": 12.8}, {"step": "H2O* → H2O(g)", "times": "1/2", "rev-vdW-DF2": [0.73, 0.73, 8.5, 9.6, 10.4], "r²SCAN+rVV10": [0.92, 0.92, 6.5, 8.0, 9.0], "optB88-vdW": [0.68, 0.68, 9.0, 10.1, 10.8], "RPBE": [0.33, 0.33, 12.7, 13.1, 13.1], "log10_prefactor": 16.0}, {"step": "Ir* → Ir(s)", "values": "as above"}]}, "by_thermodynamics": {"about": "Each reactant's most favourable overall reaction by itself or with the film, whatever its rate, among the calculated solids and this network's gases, by rev-vdW-DF2's free energy at 300 °C.", "Ir(acac)(CO)2": {"reaction": "7/2 IrSi(s) + Ir(acac)(CO)2(g) → 3/2 Ir3Si(s) + 2 SiO2(s) + 21/4 C(s) + 7/4 CH4(g)", "electronic energy, and free energy at 200, 300 and 400 °C with each gas at 1 bar, in eV": {"rev-vdW-DF2": [-9.79, -9.43, -9.35, -9.25], "r²SCAN+rVV10": [-10.62, -10.26, -10.17, -10.08], "optB88-vdW": [-10.16, -9.8, -9.72, -9.62], "RPBE": [-7.4, -7.03, -6.95, -6.85]}, "agreement": "The functionals agree on the sign at 300 °C, where they differ by up to 3.22 eV, or 36% of its mean size."}, "SiH3CH3": {"reaction": "SiH3CH3(g) → SiC(s) + 3 H2(g)", "electronic energy, and free energy at 200, 300 and 400 °C with each gas at 1 bar, in eV": {"rev-vdW-DF2": [-0.01, -1.2, -1.38, -1.57], "r²SCAN+rVV10": [0.08, -1.11, -1.29, -1.48], "optB88-vdW": [0.03, -1.17, -1.35, -1.53], "RPBE": [0.6, -0.59, -0.77, -0.96]}, "agreement": "The functionals agree on the sign at 300 °C, where they differ by up to 0.61 eV, or 51% of its mean size."}}, "decomposition_in_the_gas": {"method": "Single points in Gaussian bases in our DFT code, on PBE0-D3(BJ) structures, for the single steps that a search with the learned potential OrbMol-v2 found likeliest. Saddles have transition-state theory's rates, and bonds that break without one a ceiling, from rejoining at every collision. The rates are for 10 Pa of the vapour in 100 Pa of N2, and are forward ones alone, so less is lost where the products rejoin. Surfaces, chains and routes of several steps aren't counted, and can be far faster. Against 5 measured rates of silanes' and aluminium alkyls' eliminations at high pressure, the rates were off by a mean factor of 18.1 in ωB97M-V, 19.8 in PBE0-D3(BJ) and 86.0 in r²SCAN-D4. As free-energy barriers, in ωB97M-V, 8 differences between them of over 0.2 eV (0.68 on average) were 29% off, and 100% had the right sign. So ωB97M-V missed our pass mark (tenfold, with differences under 50% off and 85% right in sign). No transition metal's rate was checked, nor the slowing at low pressure. These rates aren't in the simulation.", "Ir(acac)(CO)2": {"fastest_at_400_°C": "Ir(acac)(CO)2 → Ir(acac)(CO) + CO", "log10 of a ceiling on the calculated channels' forward rate per second at 200, 300 and 400 °C": {"ωB97M-V": [-11.7, -6.4, -2.7], "PBE0-D3(BJ)": [-14.8, -9.0, -5.0], "r²SCAN-D4": [-15.8, -9.8, -5.7], "ωB97M(2)": [-13.8, -8.1, -4.2], "CCSD(T)": [-12.9, -7.4, -3.6]}}, "SiH3CH3": {"fastest_at_400_°C": "SiH3CH3 → SiHCH3 + H2", "doubts": ["This molecule is one of the check's. At 915 °C and high pressure, ωB97M-V's rate for single molecules is 1.8 times too slow."], "log10 of the calculated channels' forward rate per second at 200, 300 and 400 °C": {"ωB97M-V": [-14.1, -9.2, -5.7], "PBE0-D3(BJ)": [-12.9, -8.2, -4.9], "r²SCAN-D4": [-12.6, -7.9, -4.7], "ωB97M(2)": [-15.1, -10.0, -6.4], "CCSD(T)": [-14.6, -9.5, -6.0]}}}}, "simulated_growth": {"about": "Simulated every 25 °C. Growth is the metal's atoms a nm² in the last cycle, and counts from 0.15. It's unlimited, as in chemical vapour deposition, if it's over 30 or if a dose of the precursor by itself still deposits over a quarter as much after 200 to 1,900 s of it, on the shared steps, which lack any traps or routes that this cycle's add. That deposit may then still be changing, by tenfold or more. What one reactant deposits otherwise is named at about that share, and etching is a net loss of the metal. Such rates assume an endless supply of gas. Self-limited growth needn't be saturated, since the cycle may clear the residues that stop a reactant by itself. A window is where growth is self-limited, the metal's share of the deposit is within 9 at.% of the film's, the precursor doesn't go on depositing with its residues, and no foreign solid is named. One is named only if it's favoured at the end of every dose (in unlimited growth, of the precursor's), among the elements and the incomplete set of compounds, nearly all binary, that were calculated. The face also has to hold over one atom a nm² of each of its foreign elements, even if only in whole ligands, so a solid may be favoured within a window too. Of several, the one that gains most for each of its atoms is named, though another may be more stable. All four functionals put every checked deposition from a halide, a carbonyl or RuO4 too far uphill, by about half of its enthalpy's mean size, so a lack of growth, or etching, may be false even where they agree.", "doubt": "Any metal from the precursor by itself grows at this compound face's rates, though it would soon cover the face, so such growth may be false. As the precursor lands, a ligand already lets go of much of its hold on the metal, so its binding includes that, and its first barriers aren't those of the whole molecule. Whether a search finds such a form is partly chance, and can make similar precursors' binding differ by over 2 eV. The precursor's carbon has no sink in the model's main runs, so any that stays shuts the face, and limits the growth by assumption. A lack of deposition by the precursor alone, or a window's upper end, is therefore no sign that it's stable. In the other limit, if its carbon can also become graphite with no barrier, which may be too easy, the precursor alone first goes on depositing at 550 °C in rev-vdW-DF2. Only bare C atoms and chains become graphite, so any other fragments can jam the face, and delay that by over 100 K. In rev-vdW-DF2 at 350 to 400 °C a dose converts or removes nearly all of the main solid in the one layer within reach, so with a deeper reach it might go on. Near or below the simulated amounts of O*, DFT's layers rebuild the face or react, so their saturation is unsure, and a real face may go on reacting. Whether rev-vdW-DF2 has a window rests on which adsorbates are assumed to crowd each other.", "rev-vdW-DF2": {"outcomes": {"50 °C": "no growth of IrSi, with solid SiO2 favoured", "75 to 200 °C": "no growth of IrSi, with solid C favoured", "225 to 300 °C": "self-limited growth, off the film's composition, with solid C favoured", "325 °C": "self-limited growth, off the film's composition", "350 °C": "self-limited growth, off the film's composition; a dose converts or removes nearly all of the main solid within reach, so the amounts may depend on that assumed depth", "375 to 525 °C": "unlimited growth, off the film's composition, with solid SiO2 favoured; a dose converts or removes nearly all of the main solid within reach, so the amounts may depend on that assumed depth", "550 to 625 °C": "unlimited growth, off the film's composition, with solid SiO2 favoured", "650 °C": "unlimited growth, with solid SiO2 favoured"}, "°C": [100, 150, 200, 250, 300, 350, 400], "Ir in a cycle": [0, 0, 0.05, 1.0, 6.1, 20, 37], "Si in a cycle": [0, 0, 0.076, 1.7, 10, 33, 61], "Ir from the precursor alone, with no sink for its carbon": [0, 0, 0.014, 0.02, 0, 0, 0], "Ir from the precursor alone, if its residues can form solids, and its carbon graphite, with no barrier": [0, 0, 0.014, 0.02, 0, 0, 0], "C left in broken ligands by its first dose": [7.7, 7.6, 6.4, 3.2, 0, 0.0056, 2.2], "at_200_°C_where_the_cycles_give_no_growth": {"left_on_each_nm2": {"SiCH3*": 6.6, "Ir(CO)*": 4.2, "H*": 0.51, "Ir(CO)2*": 0.39}, "most_limiting_step": "Ir(CO)* → Ir* + CO*, in the dose and purge of SiH3CH3. Its barrier on the bare face is 1.49 eV. Made ten times faster both ways, it raises the growth a few cycles later from 0.05 to 0.26, the most of 29 tried that pile up no residue. Over the last 20 of 200 more cycles the mean growth is 0.25 with that haste, and 0.05 without. It makes a bare adatom, which real growth may not need."}}, "r²SCAN+rVV10": {"outcomes": {"50 °C": "no growth of IrSi, with solid SiO2 favoured", "75 to 100 °C": "no growth of IrSi", "125 °C": "no growth of IrSi, with solid SiO2 favoured", "150 to 250 °C": "no growth of IrSi, with solid C favoured", "275 °C": "self-limited growth, off the film's composition, with solid C favoured", "300 to 325 °C": "self-limited growth, off the film's composition, with solid SiO2 favoured", "350 to 375 °C": "self-limited growth, off the film's composition", "400 to 425 °C": "self-limited growth, off the film's composition; a dose converts or removes nearly all of the main solid within reach, so the amounts may depend on that assumed depth", "450 to 650 °C": "unlimited growth, off the film's composition, with solid SiO2 favoured; a dose converts or removes nearly all of the main solid within reach, so the amounts may depend on that assumed depth"}, "°C": [100, 150, 200, 250, 300, 350, 400], "Ir in a cycle": [0, 0, 0, 0.07, 0.89, 5.3, 17], "Si in a cycle": [0, 0, 0, 0.12, 1.5, 8.9, 28], "Ir from the precursor alone, with no sink for its carbon": [0, 0, 0, 0.02, 0.025, 0, 0], "Ir from the precursor alone, if its residues can form solids, and its carbon graphite, with no barrier": [0, 0, 0, 0.02, 0.025, 0, 0], "C left in broken ligands by its first dose": [9.0, 8.4, 7.7, 5.1, 1.5, 0.16, 0.11], "at_250_°C_where_the_cycles_give_no_growth": {"left_on_each_nm2": {"SiCH3*": 6.5, "Ir(CO)*": 3.3, "H*": 2.0, "Ir(CO)2*": 1.1}, "most_limiting_step": "Ir(CO)* → Ir* + CO*, in the dose and purge of SiH3CH3. Its barrier on the bare face is 1.62 eV. Made ten times faster both ways, it raises the growth a few cycles later from 0.07 to 0.22, the most of 21 tried that pile up no residue. Over the last 20 of 200 more cycles the mean growth is 0.21 with that haste, and 0.07 without. It makes a bare adatom, which real growth may not need."}}, "optB88-vdW": {"outcomes": {"50 to 150 °C": "no growth of IrSi, with solid SiO2 favoured", "175 to 200 °C": "no growth of IrSi, with solid C favoured", "225 °C": "self-limited growth, off the film's composition, with solid SiO2 favoured", "250 to 300 °C": "self-limited growth, off the film's composition, with solid C favoured", "325 °C": "self-limited growth, off the film's composition, with solid SiC favoured", "350 to 375 °C": "self-limited growth, off the film's composition; a dose converts or removes nearly all of the main solid within reach, so the amounts may depend on that assumed depth", "400 to 650 °C": "unlimited growth, off the film's composition, with solid SiO2 favoured; a dose converts or removes nearly all of the main solid within reach, so the amounts may depend on that assumed depth"}, "°C": [100, 150, 200, 250, 300, 350, 400], "Ir in a cycle": [0, 0, 0.07, 1.8, 7.1, 20, 32], "Si in a cycle": [0, 0, 0.12, 2.7, 12, 34, 52], "Ir from the precursor alone, with no sink for its carbon": [0, 0, 0.019, 0.017, 0, 0, 0], "Ir from the precursor alone, if its residues can form solids, and its carbon graphite, with no barrier": [0, 0, 0.019, 0.017, 0, 0, 0], "C left in broken ligands by its first dose": [7.7, 7.3, 2.6, 1.6, 0.09, 0.1, 1.4], "at_200_°C_where_the_cycles_give_no_growth": {"left_on_each_nm2": {"SiCH3*": 6.5, "Ir(CO)*": 4.5, "H*": 0.25, "CH3*": 0.14}, "most_limiting_step": "Ir(CO)* → Ir* + CO*, in the dose and purge of SiH3CH3. Its barrier on the bare face is 1.48 eV. Made ten times faster both ways, it raises the growth a few cycles later from 0.07 to 0.45, the most of 26 tried that pile up no residue. Over the last 20 of 200 more cycles the mean growth is 0.45 with that haste, and 0.07 without. It makes a bare adatom, which real growth may not need."}}, "RPBE": {"outcomes": {"50 to 125 °C": "no growth of IrSi, with solid SiO2 favoured", "150 to 250 °C": "no growth of IrSi, with solid C favoured", "275 to 350 °C": "self-limited growth, with solid C favoured", "375 °C": "self-limited growth, off the film's composition, with solid C favoured", "400 °C": "self-limited growth, off the film's composition", "425 to 650 °C": "self-limited growth, off the film's composition; a dose converts or removes nearly all of the main solid within reach, so the amounts may depend on that assumed depth"}, "°C": [100, 150, 200, 250, 300, 350, 400], "Ir in a cycle": [0, 0, 0, 0.065, 0.88, 4.8, 6.0], "Si in a cycle": [0, 0, 0, 0.089, 1.2, 6.8, 9.8], "Ir from the precursor alone, with no sink for its carbon": [0, 0, 0, 0.013, 0.029, 0.017, 0.018], "Ir from the precursor alone, if its residues can form solids, and its carbon graphite, with no barrier": [0, 0, 0, 0.013, 0.029, 0.017, 0.018], "C left in broken ligands by its first dose": [5.4, 0, 0, 0, 0, 0, 0], "at_250_°C_where_the_cycles_give_no_growth": {"left_on_each_nm2": {"SiCH3*": 6.5, "Ir(CO)*": 4.3, "CH3*": 0.51, "OH*": 0.068}, "most_limiting_step": "Ir(CO)* → Ir* + CO*, in the dose and purge of SiH3CH3. Its barrier on the bare face is 1.63 eV. Made ten times faster both ways, it raises the growth a few cycles later from 0.066 to 0.3, the most of 22 tried that pile up no residue. Over the last 20 of 200 more cycles the mean growth is 0.15 with that haste, and 0.066 without. It makes a bare adatom, which real growth may not need."}}, "rev-vdW-DF2, if every adsorbate crowds every other": {"50 to 150 °C": "no growth of IrSi, with solid SiO2 favoured", "175 to 300 °C": "no growth of IrSi, with solid C favoured", "325 °C": "self-limited growth, off the film's composition, with solid C favoured", "350 °C": "self-limited growth, with solid C favoured; a dose converts or removes nearly all of the main solid within reach, so the amounts may depend on that assumed depth", "375 °C": "self-limited growth; a dose converts or removes nearly all of the main solid within reach, so the amounts may depend on that assumed depth", "400 to 425 °C": "self-limited growth, off the film's composition, with solid SiO2 favoured", "450 to 500 °C": "unlimited growth, off the film's composition, with solid SiO2 favoured; a dose converts or removes nearly all of the main solid within reach, so the amounts may depend on that assumed depth", "525 to 600 °C": "no growth of IrSi", "625 to 650 °C": "unlimited growth, off the film's composition, with solid SiO2 favoured"}}, "one_simulated_cycle": {"about": "Cycle 11 of rev-vdW-DF2's simulation at 300 °C, on each nm². Only the largest amounts are given.", "doses": [{"dose": "Ir(acac)(CO)2", "gases_given_off_less_taken_up": {"CO(g)": 10, "Ir(acac)(CO)2(g)": -6.1, "CH3C(O)CHCCH2(g)": 5.9, "H2O(g)": 3.1, "CO2(g)": 1.5, "H2(g)": 0.71, "Hacac(g)": 0.2}, "left_after_its_purge": {"Si*": 7.7, "Ir(CO)*": 0.94, "OH*": 0.38, "Ir(CO)2*": 0.22, "H*": 0.11}, "change_in_solids": {"Ir3Si5(s)": 0.86, "Ir3Si4(s)": 0.38, "Ir4Si5(s)": 0.29, "IrSi(s)": 0.065}}, {"dose": "SiH3CH3", "gases_given_off_less_taken_up": {"H2(g)": 20, "SiH3CH3(g)": -10, "C2H4(g)": 4.5, "CO(g)": 1.5, "H2O(g)": 0.18, "CH4(g)": 0.072, "CH3CHCH2(g)": 0.037}, "left_after_its_purge": {"Si*": 15, "CH3*": 0.83, "H*": 0.14, "SiCH3*": 0.064}, "change_in_solids": {"Ir3Si5(s)": 1.1, "Ir3Si4(s)": -0.37, "Ir4Si5(s)": -0.28, "IrSi(s)": -0.064}}]}, "simulated_window_up_to_400_°C": {"rev-vdW-DF2": "none", "r²SCAN+rVV10": "none", "optB88-vdW": "none", "RPBE": "none", "agreement": "No functional has one.", "rev-vdW-DF2, if every adsorbate crowds every other": "375 °C", "self-limited growth, without the window's other conditions": {"rev-vdW-DF2": "225 to 350 °C", "r²SCAN+rVV10": "275 to 400 °C", "optB88-vdW": "225 to 375 °C", "RPBE": "275 to 400 °C"}}}